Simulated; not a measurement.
{"title": "A matched pair for the selective deposition of HfO₂: HfCp(NMe₂)₃, with EtOH as the inhibitor, on Cu(111) and on HfO₂", "precursor": "HfCp(NMe₂)₃ [(cyclopentadienyl)tris(dimethylamido)hafnium]", "inhibitor": "EtOH [ethanol]", "co-reactant": "H₂O [water]", "series": ["Selective deposition: each precursor, after EtOH [ethanol], on two surfaces. The first is bare Cu(111), and the second is amorphous HfO₂ with 6.7 OH per nm²", "Selective deposition: HfCp(NMe₂)₃ [(cyclopentadienyl)tris(dimethylamido)hafnium], after each inhibitor, on two surfaces. The first is bare Cu(111), and the second is amorphous HfO₂ with 6.7 OH per nm²"], "method": "Plane-wave PAW DFT, on periodic slabs. Learned potentials quenched any glass and proposed the poses and paths, and r²SCAN+rVV10 refined the lowest, so it gives the structures, bond lengths and charges. The other functionals' energies are single points on those structures, with hybrids only where the slab has a gap. A lower pose or path may exist, and only a few sorts of first reaction were searched. On a layer those were up to three sorts at what is left of the surface, and one attack on the inhibitor.", "known_errors": "Such calculations failed our test of whether they predict a measured selectivity. A kinetic rule, which we fixed beforehand, turned their energies into a call of growth on one surface, on the other, or with no selectivity. It was right for 22 of 50 published cases (44%), where always saying “no selectivity” is right for 25. Of the 25 selective cases it got 6 and had 3 backwards, and it called 9 of the other 25 selective. Where all the functionals agreed it was right for 19 of 38. On 24 further cases it got 11, as does that same guess. This tests the slabs, the energies and that rule together, and says nothing of any one energy's accuracy. The simpler comparisons of rates that are given here weren't tested themselves, and neither they nor the methods' agreement should be read as a forecast of whether or where a film grows. Each surface is one small, ideal patch, which is taken to stay as it is. A rate is that of the most reactive site that was found, however scarce, so a face with few such sites can seem as reactive as one with many. Steps, grain boundaries, dirt, later reactions, the precursor's decomposition in the gas and the growth of nuclei are left out, so a ratio of first steps' rates isn't a film's selectivity. This method's transition states missed our check against measurements: r²SCAN+rVV10 put 18 of 19, mostly of small molecules on silicon and metals, lower against the gas than experiments do, and was off by 0.38 eV on average (76% of their mean size, or 3.7 decades in a rate at 250 °C), and rev-vdW-DF2 by 0.30 eV (59%). A second check judged r²SCAN+rVV10's mean errors by pass marks that we fixed beforehand. Its measurements are mostly of small molecules, and its desorptions mostly of weakly bound ones, near 200 K. The 55 free-energy barriers to desorption from metals were 22% off, mostly too high, which passes, but is no better than guessing one value for all (rev-vdW-DF2 was 30% off, mostly too low, and misses). Without Au and Ag r²SCAN+rVV10's error is 32%, which would miss. The 31 on bare oxides and graphite were 18% off, which passes (rev-vdW-DF2 was 29% off, and misses). The 20 prefactors of desorption were 1.5 decades off, mostly too high, which only just passes, but is no better than guessing one value for all. The 16 free-energy barriers to a first reaction on metals were 26% off, mostly too low, which misses (rev-vdW-DF2 was 26% off, mostly too low, and misses). The 14 free-energy barriers to a layer's decomposition on metals were 51% off, mostly too high, which misses, and is no better than guessing one value for all (rev-vdW-DF2 was 50% off, and misses). The worst was four times too high, in a perfect layer that left its fragments no free site, and 3 more layers gave no value. The 10 chances that a precursor reacts at a collision were 4.2 decades off, too high in 8, which misses, and is no better than guessing one value for all (rev-vdW-DF2 was 4.0 decades off, too high in 8, and misses). About half of those references are our estimates from the dose that saturates a face, whereas the calculation is for its best site. The 12 chances that H₂ or CH₄ reacts at a collision with a metal were 1.6 decades off, too high in 12, which passes (rev-vdW-DF2 was 1.0 decades off, too high in 10, and passes). The 43 full layers' densities were 27% off, which misses. On metals the outcome was right for 42 of 43 molecules that react on heating, and 18 of 27 that leave whole, which misses. Another 5 of its slowest cases hadn't ended. No rate was checked for a precursor of Mo, Ru or Hf, on a native oxide, or for any precursor on a layer.", "definitions": "Energies are electronic ones, in eV, with no zero-point term. A binding energy, a top and a reaction energy count from the surface and the molecule apart, and are negative where they lie lower. A reaction's top is its highest saddle, or what stands in for one, and its products may lie higher still. Its barrier is that top above the whole molecule's bound state, as it's given. No barrier was searched between that state and the gas or a path's start, so the desorption barrier is taken as the binding's size. A reaction's values are those of the site where its path was followed, and its product may lie lower at another. A table of the fastest reaction's rates takes each method's own fastest at each temperature. But on a layer each reaction's way in from the gas was followed too, and gives the top where it's the harder step. A layer's loss counts from the intact layer, with any co-reactant apart. It's that of one of the better-held molecules, so a weaker one may go sooner, and the last ones later. A method that has no value for it is given r²SCAN+rVV10's in the fates. Those and the uptakes are a freshly dosed layer's, before any co-reactant. A star marks what is bound to the surface, and ·H a molecule or ligand that has taken up a hydrogen.", "rates": {"about": "Rates are by transition-state theory, from each named method's energies on r²SCAN+rVV10's structures, with a value for each temperature. The spread is the range of the methods' logarithms. rev-vdW-DF2 and optB88-vdW are close kin, so their agreement shows little. Gases are ideal, with their translation, rigid rotation, symmetry number and spin. Calculated vibrations are r²SCAN+rVV10's harmonic ones, of the whole molecule and of the surface's light atoms that it engages. A small imaginary one counts as real, and any under 50 cm⁻¹ is raised to that. Estimated vibrations come from a rule of ours, which turns a gas's rigid motions into soft vibrations and is fitted to calculated ones, so their prefactors are only typical ones. On 919 calculated states, most of them outside that fit, it misses the free energy's thermal part by 12% on average (about 13-fold in a rate at 280 °C), and by far more with bulky ligands, so it's shifted to match a like calculated state where there is one. For a bulky precursor that is bonded or reacting on an insulator's layer, that shift instead comes from fits of ours to how tightly its structure is held, made on about 4,000 calculated states. With each face left out in turn, they miss those states' thermal part by 5% on average (about threefold in a rate at 250 °C). They're less sure in the most crowded states, and at a top that is no saddle. On a conductor's layer the same fits are used, and are less sure, since they were made on insulators. They're corrected there by half of their mean miss on the clean face, for that precursor or else for others. Every site is taken to cover 0.2 nm², to match the calculated one, to ignore its neighbours and to trap each molecule that strikes it while it's empty. Desorption follows from that by detailed balance. “At once” marks a constant over kT/h, about 10¹³ s⁻¹, where this theory fails and no spread is given. A reaction's rate is how fast an unreacted site is converted for good, if that were its only reaction. A product can fall back until its by-product leaves, or until a further step uses it up, which is assumed to take a second. Only the time that a site spends unreacted is counted, so a rate can exceed that step's. A layer's group that leaves as a molecule counts as lost only once it's in the gas. An H atom that splits off an arriving molecule on a metal is assumed not to return. The rate includes the wait for a molecule, so it can't exceed the collisions, and methods that all reach that limit may still differ on the barrier. Tunnelling, other conformers and a weakly bound molecule's free gliding are left out, so the spread isn't the whole error. These are single steps on an ideal face, and not rates of growth.", "celsius": [150, 250, 350], "pressures_Pa": {"precursor": 10, "inhibitor": 100, "co-reactant": 100}}, "surfaces": {"Cu(111)": {"is": "bare Cu(111)", "work_function_eV": {"r²SCAN+rVV10": 4.93}}, "HfO₂": {"is": "amorphous HfO₂ with 6.7 OH per nm²", "note": "This is one patch of 1.2 nm² of one glass, whose sites differ from each other and from other patches'.", "slab's_band_edges_from_the_vacuum_eV": {"r²SCAN+rVV10": {"highest_filled": -5.69, "lowest_empty": -1.4}, "HSE06-D3(BJ)": {"highest_filled": -6.39, "lowest_empty": -1.07}}}}, "precursor_on_the_clean_surfaces": {"Cu(111)": {"cell": "0.88 nm², 64 atoms before the gas, 4×4 k-points and 510 eV", "doubts": ["Some of these results are doubtful; see the notes after them."], "whole_molecule": {"held_by": "3 bonds between its N and the face's Cu and 3 bonds between its Hf and the face's Cu", "shortest_distances_Å": {"its N to the face's Cu": 2.24, "its Hf to the face's Cu": 3.09}, "its_most_stretched_bond": "Hf–N, by 4%", "bader_charge_of_the_bound_molecule_e": 0.0, "binding_energy_eV": {"r²SCAN+rVV10": -1.37, "rev-vdW-DF2": -0.8, "optB88-vdW": -1.01, "spread": "0.57 eV (42%)"}, "vibrations": "calculated", "desorption": {"log10_prefactor_per_second_at_250_C": 21.4, "log10_rate_constant_per_second": {"r²SCAN+rVV10": [5.9, 8.9, 10.8], "rev-vdW-DF2": [12.6, "at once", "at once"], "optB88-vdW": [10.1, 12.3, "at once"], "spread": [6.7, null, null]}}}, "fastest_reaction_by_r²SCAN+rVV10_at_250_C": {"equation": "HfCp(NMe₂)₃ → C₁₁H₂₂HfN₃* + H*, by C–H scission", "doubts": ["Some of these results are doubtful; see the notes after them."], "sort": "scission of one of its C–H bonds", "lengths_at_its_top_Å": {"C–H, parting": 1.83}, "bader_charge_of_the_gas's_atoms_at_its_end_e": 0.03, "reaction_energy_eV": {"r²SCAN+rVV10": -0.87, "rev-vdW-DF2": -0.5, "optB88-vdW": -0.7, "spread": "0.37 eV (43%)"}, "vibrations": "calculated", "log10_prefactor_per_second_at_250_C": 15.0, "notes_on_the_results": {"doubts": ["By r²SCAN+rVV10 at 250 °C its H could return within a second, so its rate holds only if that H is carried off."]}}, "other_reactions": [{"equation": "HfCp(NMe₂)₃ → Hf(C₅H₅)(NMe₂)₂* + NMe₂*", "doubts": ["Some of these results are doubtful; see the notes after them."], "r²SCAN+rVV10": {"reaction_energy_eV": -1.3}, "notes_on_the_results": {"doubts": ["At 250 °C its product mostly falls back.", "On its path the molecule comes near its periodic image, so the values include that contact."]}}, {"equation": "HfCp(NMe₂)₃ → Hf(NMe₂)₃* + C₅H₅*", "doubts": ["Some of these results are doubtful; see the notes after them."], "r²SCAN+rVV10": {"reaction_energy_eV": -1.75}, "notes_on_the_results": {"doubts": ["Another proposed path, which might be lower, came to nothing in DFT.", "On its path the molecule comes near its periodic image, so the values include that contact.", "Its reaction energy is that of a lower form of the product, to which no way was calculated."]}}], "notes_on_the_results": {"doubts": ["The bound molecule comes within 2.3 Å of its periodic image, so its energy includes that contact."]}}, "HfO₂": {"cell": "1.19 nm², 105 atoms before the gas, 1×1 k-points and 540 eV", "doubts": ["Some of these results are doubtful; see the notes after them."], "whole_molecule": {"held_by": "1 bond between its Hf and the face's O, 1 bond between its N and the face's Hf and 1 hydrogen bond between its N and the face's H", "shortest_distances_Å": {"its Hf to the face's O": 2.12, "its N to the face's Hf": 2.43, "its N to the face's H": 1.7}, "its_most_stretched_bond": "Hf–N, by 14%", "bader_charge_of_the_bound_molecule_e": 0.07, "binding_energy_eV": {"r²SCAN+rVV10": -1.75, "rev-vdW-DF2": -1.42, "optB88-vdW": -1.76, "HSE06-D3(BJ)": -1.78, "ωB97M-V": -1.88, "spread": "0.46 eV (26%)"}, "vibrations": "calculated"}, "fastest_reaction_by_r²SCAN+rVV10_at_250_C": {"equation": "O–H* + HfCp(NMe₂)₃ → O–Hf(C₅H₅)(NMe₂)₂* + HNMe₂", "doubts": ["Some of these results are doubtful; see the notes after them."], "sort": "exchange of its NMe₂ with the face's O–H", "lengths_at_its_top_Å": {"O–H, parting": 1.12, "H–N, forming": 1.45, "Hf–O, forming": 2.11}, "reaction_energy_with_the_by_product_in_the_gas_eV": {"r²SCAN+rVV10": -1.68, "rev-vdW-DF2": -1.4, "optB88-vdW": -1.63, "HSE06-D3(BJ)": -1.87, "ωB97M-V": -1.83, "spread": "0.47 eV (28%)"}, "the_same_with_the_product_settled_to_a_lower_form_which_the_rates_do_not_use_eV": {"r²SCAN+rVV10": -1.89, "rev-vdW-DF2": -1.62, "optB88-vdW": -1.85, "HSE06-D3(BJ)": -2.09, "ωB97M-V": -2.02, "spread": "0.47 eV (25%)"}, "desorption_barrier_of_the_by_product_eV": {"r²SCAN+rVV10": 0.79, "rev-vdW-DF2": 0.63, "optB88-vdW": 0.79, "HSE06-D3(BJ)": 0.6, "ωB97M-V": 0.87, "spread": "0.27 eV (34%)"}, "vibrations": "calculated", "log10_prefactor_per_second_at_250_C": 12.5, "notes_on_the_results": {"doubts": ["Another proposed path, which might be lower, came to nothing in DFT."]}}, "other_reactions": [{"equation": "HfCp(NMe₂)₃ → Hf(C₅H₅)(NMe₂)₂* + NMe₂*", "doubts": ["Some of these results are doubtful; see the notes after them."], "r²SCAN+rVV10": {"reaction_energy_eV": -1.46}, "notes_on_the_results": {"doubts": ["No barrier was found.", "At 250 °C its product mostly falls back.", "On its path the molecule comes near its periodic image, so the values include that contact.", "Its reaction energy is that of a lower form of the product, to which no way was calculated."]}}, {"equation": "O–H* + HfCp(NMe₂)₃ → O–Hf(NMe₂)₃* + CpH", "doubts": ["Some of these results are doubtful; see the notes after them."], "r²SCAN+rVV10": {"reaction_energy_with_the_by_product_in_the_gas_eV": -0.36, "the_same_with_the_product_settled_to_a_lower_form_which_the_rates_do_not_use_eV": -1.19}, "notes_on_the_results": {"doubts": ["On its path the molecule comes near its periodic image, so the values include that contact."]}}], "notes_on_the_results": {"doubts": ["The face has rearranged under the bound molecule, in that 1 of its Hf–O bonds parted. The binding includes that, and no barrier to it was searched for."]}}}, "inhibitor_on_the_clean_surfaces": {"Cu(111)": {"cell": "0.88 nm², 64 atoms before the gas, 4×4 k-points and 540 eV", "whole_molecule": {"held_by": "1 bond between its O and the face's Cu", "shortest_distances_Å": {"its O to the face's Cu": 2.19}, "bader_charge_of_the_bound_molecule_e": 0.0, "binding_energy_eV": {"r²SCAN+rVV10": -0.65, "rev-vdW-DF2": -0.46, "optB88-vdW": -0.53, "spread": "0.19 eV (29%)"}, "vibrations": "calculated", "desorption": {"log10_prefactor_per_second_at_250_C": 15.9, "log10_rate_constant_per_second": {"r²SCAN+rVV10": [9.3, 10.6, 11.4], "rev-vdW-DF2": [11.5, 12.3, 12.9], "optB88-vdW": [10.6, 11.7, 12.3], "spread": [2.2, 1.7, 1.5]}}}, "fastest_reaction_by_r²SCAN+rVV10_at_250_C": {"equation": "EtOH → OEt* + H*, by O–H scission", "doubts": ["Some of these results are doubtful; see the notes after them."], "sort": "scission of its O–H bond", "lengths_at_its_top_Å": {"O–H, parting": 1.39}, "bader_charge_of_the_gas's_atoms_at_its_end_e": -0.89, "reaction_energy_eV": {"r²SCAN+rVV10": -0.92, "rev-vdW-DF2": -0.46, "optB88-vdW": -0.5, "spread": "0.46 eV (50%)"}, "vibrations": "calculated", "log10_prefactor_per_second_at_250_C": 12.9, "notes_on_the_results": {"doubts": ["By r²SCAN+rVV10 at 250 °C its H could return within a second, so its rate holds only if that H is carried off.", "Its reaction energy is that of a lower form of the product, to which no way was calculated."]}}, "other_reactions": [{"equation": "EtOH → C₂H₅O* + H*, by C–H scission", "doubts": ["Some of these results are doubtful; see the notes after them."], "r²SCAN+rVV10": {"reaction_energy_eV": 0.14}, "notes_on_the_results": {"doubts": ["Its reaction energy is that of a lower form of the product, to which no way was calculated."]}}]}, "HfO₂": {"cell": "1.19 nm², 105 atoms before the gas, 1×1 k-points and 540 eV", "whole_molecule": {"held_by": "1 bond between its O and the face's Hf and 1 hydrogen bond between its H and the face's O", "shortest_distances_Å": {"its O to the face's Hf": 2.28, "its H to the face's O": 1.73}, "its_most_stretched_bond": "O–H, by 4%", "bader_charge_of_the_bound_molecule_e": 0.01, "binding_energy_eV": {"r²SCAN+rVV10": -1.2, "rev-vdW-DF2": -1.04, "optB88-vdW": -1.2, "HSE06-D3(BJ)": -1.16, "ωB97M-V": -1.21, "spread": "0.17 eV (14%)"}, "vibrations": "calculated", "desorption": {"log10_prefactor_per_second_at_250_C": 17.5, "log10_rate_constant_per_second": {"r²SCAN+rVV10": [4.4, 7.0, 8.6], "rev-vdW-DF2": [6.4, 8.5, 10.0], "optB88-vdW": [4.5, 7.0, 8.7], "HSE06-D3(BJ)": [4.9, 7.3, 9.0], "ωB97M-V": [4.4, 6.9, 8.6], "spread": [2.0, 1.6, 1.4]}}}, "fastest_reaction_by_r²SCAN+rVV10_at_250_C": {"equation": "OH* + EtOH → OEt* + H₂O", "sort": "condensation of its O–H with the face's O–H group", "lengths_at_its_top_Å": {"O–H, parting": 1.18, "H–O, forming": 1.24, "Hf–O, forming": 2.22}, "reaction_energy_with_the_by_product_in_the_gas_eV": {"r²SCAN+rVV10": -0.07, "rev-vdW-DF2": -0.04, "optB88-vdW": -0.09, "HSE06-D3(BJ)": -0.12, "ωB97M-V": -0.05, "spread": "0.08 eV"}, "desorption_barrier_of_the_by_product_eV": {"r²SCAN+rVV10": 0.97, "rev-vdW-DF2": 0.82, "optB88-vdW": 0.91, "HSE06-D3(BJ)": 0.85, "ωB97M-V": 0.98, "spread": "0.16 eV (16%)"}, "vibrations": "calculated", "log10_prefactor_per_second_at_250_C": 13.0}, "other_reactions": [{"equation": "EtOH → OEt* + H*, by O–H scission", "r²SCAN+rVV10": {"reaction_energy_eV": -1.04}, "notes_on_the_results": {"doubts": ["At 250 °C its product mostly falls back."]}}]}}, "inhibitor_layers": {"Cu(111)": {"form": "a layer of C₂H₅O from EtOH, held by O–Cu bonds (EtOH → C₂H₅O* + ½ H₂)", "molecules_in_the_cell": 7, "height_Å": 4.3, "bonds_to_the_face": {"O–Cu": {"for_each_molecule": 3.0, "mean_Å": 2.03}}, "share_of_the_face_hidden_from_above": 0.85, "widest_opening_from_above_Å": 1.5, "widest_opening_with_one_missing_Å": 2.9, "energy_of_adding_the_first_eV": {"r²SCAN+rVV10": -0.61, "rev-vdW-DF2": -0.32, "optB88-vdW": -0.41, "spread": "0.29 eV (48%)"}, "loss_by_heat": {"equation": "C₂H₅O* → C₂H₄O + H*", "reaction_energy_with_the_by_product_in_the_gas_eV": {"r²SCAN+rVV10": 1.18, "rev-vdW-DF2": 0.93, "optB88-vdW": 1.08, "spread": "0.25 eV (21%)"}, "vibrations": "calculated", "log10_rate_per_molecule_per_second": {"r²SCAN+rVV10": [2.8, 4.9, 6.3], "rev-vdW-DF2": [3.7, 5.6, 6.9], "optB88-vdW": [3.3, 6.6]}}, "loss_by_H₂O": {"equation": "C₂H₅O* + H₂O → EtOH + OH*", "doubts": ["Some of these results are doubtful; see the notes after them."], "reaction_energy_with_the_by_product_in_the_gas_eV": {"r²SCAN+rVV10": 0.48, "rev-vdW-DF2": 0.4, "optB88-vdW": 0.47, "spread": "0.08 eV (17%)"}, "vibrations": "calculated", "log10_rate_per_molecule_per_second": {"r²SCAN+rVV10": [1.3, 2.4, 2.9], "rev-vdW-DF2": [2.3, 3.0, 3.1], "optB88-vdW": [1.5, 2.5, 3.1], "spread": [1.0, 0.6, 0.2]}, "notes_on_the_results": {"doubts": ["This is of H₂O's binding. The face has rearranged under the bound molecule, in that 2 of its Cu–O bonds parted. The binding includes that, and no barrier to it was searched for."]}}}, "HfO₂": {"form": "a layer of C₂H₅O from EtOH, held by O–Hf bonds, in place of some of the face's OH (EtOH + OH* → C₂H₅O* + H₂O)", "molecules_in_the_cell": 7, "molecules_per_nm2": 5.9, "height_Å": 2.4, "bonds_to_the_face": {"O–Hf": {"for_each_molecule": 1.7, "mean_Å": 2.14}}, "share_of_the_face_hidden_from_above": 0.85, "widest_opening_from_above_Å": 3.0, "widest_opening_with_one_missing_Å": 3.3, "face's_protons_left_in_the_cell": {"O–H": 1}, "energy_of_adding_the_first_eV": {"r²SCAN+rVV10": -0.16, "rev-vdW-DF2": -0.15, "optB88-vdW": -0.19, "HSE06-D3(BJ)": -0.18, "ωB97M-V": -0.16, "spread": "0.04 eV (25%)"}, "loss_by_heat": {"equation": "C₂H₅O* + H* → EtOH", "reaction_energy_with_the_by_product_in_the_gas_eV": {"r²SCAN+rVV10": 1.13, "rev-vdW-DF2": 0.88, "optB88-vdW": 1.02, "HSE06-D3(BJ)": 1.08, "ωB97M-V": 1.12, "spread": "0.25 eV (22%)"}, "vibrations": "calculated", "log10_rate_per_molecule_per_second": {"r²SCAN+rVV10": [5.6, 8.0, 9.4], "rev-vdW-DF2": [8.4, 9.7, 10.4], "optB88-vdW": [6.9, 8.9, 10.0], "HSE06-D3(BJ)": [6.2, 8.4, 9.5], "ωB97M-V": [5.7, 7.9, 9.1], "spread": [2.8, 1.8, 1.3]}, "notes_on_the_results": {"doubts": ["The step C₂H₅O* + H* → EtOH uses up a cell's 1 remaining acidic H, so by itself it can take at most 1 of its 7 molecules, and only thins the layer."]}}, "loss_by_H₂O": {"equation": "C₂H₅O* + H₂O → EtOH + OH*", "reaction_energy_with_the_by_product_in_the_gas_eV": {"r²SCAN+rVV10": 0.16, "rev-vdW-DF2": 0.16, "optB88-vdW": 0.26, "HSE06-D3(BJ)": 0.21, "ωB97M-V": 0.21, "spread": "0.10 eV (62%)"}, "vibrations": "calculated", "log10_rate_per_molecule_per_second": {"r²SCAN+rVV10": [3.8, 5.2, 5.0], "rev-vdW-DF2": [4.8, 4.5, 4.1], "optB88-vdW": [3.3, 4.5, 4.5], "HSE06-D3(BJ)": [4.3, 4.2, 3.9], "ωB97M-V": [3.2, 4.5]}}}}, "precursor_on_a_full_layer": {"Cu(111)": {"note": "These take the layer as given, though r²SCAN+rVV10 doesn't show it to stay at 150 or 250 or 350 °C.", "cell": "1.48 nm², with 164 atoms in the slab and its layer, 2×2 k-points and a cutoff of 540 eV", "not_searched": ["The clean face's reaction HfCp(NMe₂)₃ → Hf(NMe₂)₃* + C₅H₅* wasn't searched here."], "whole_molecule": {"held_by": "no bond or hydrogen bond, going by distances", "shortest_distances_Å": {"its H to the face's Cu": 2.83}, "height_of_its_Hf_above_the_undisturbed_layer's_highest_heavy_atom_Å": 3.0, "bader_charge_of_the_bound_molecule_e": -0.01, "binding_energy_eV": {"r²SCAN+rVV10": -0.57, "rev-vdW-DF2": -0.42, "optB88-vdW": -0.78, "spread": "0.36 eV (63%)"}, "vibrations": "estimated", "desorption": {"log10_rate_constant_per_second": {"r²SCAN+rVV10": ["at once", "at once", "at once"], "rev-vdW-DF2": ["at once", "at once", "at once"], "optB88-vdW": [11.1, 12.6, "at once"]}}}, "fastest_reaction_by_r²SCAN+rVV10_at_250_C": {"equation": "HfCp(NMe₂)₃ → C₁₁H₂₂HfN₃* + H*, by C–H scission", "doubts": ["Some of these results are doubtful; see the notes after them."], "sort": "scission of one of its C–H bonds", "lengths_at_its_top_Å": {"C–H, parting": 2.07}, "vibrations": "estimated", "log10_prefactor_per_second_at_250_C": 12.2, "notes_on_the_results": {"doubts": ["By r²SCAN+rVV10 at 250 °C its H could return within a second, so its rate holds only if that H is carried off.", "Its product has a HfC₁₁H₂₂N₃ with no bond to the face or the layer. Whether that would stay wasn't calculated.", "The search moved inhibitors by up to 1.7 Å across the face, and the energies include that. No barrier to those moves was calculated, so the layer may block more than this shows."]}}, "other_reactions": [{"equation": "HfCp(NMe₂)₃ → Hf(C₅H₅)(NMe₂)₂* + NMe₂*", "doubts": ["Some of these results are doubtful; see the notes after them."], "notes_on_the_results": {"doubts": ["At 250 °C its product mostly falls back.", "Its saddle wasn't followed down to the reactants and the products.", "The search moved inhibitors by up to 2.4 Å across the face, and the energies include that. No barrier to those moves was calculated, so the layer may block more than this shows.", "The search drew one of the face's own Cu atoms 2.0 Å up, and the energies include that. No barrier to that was calculated.", "The search drew one of the face's own Cu atoms 2.3 Å up in the products, and the energies include that. No barrier to that was calculated.", "Other bonds changed too, or an inhibitor was pushed up, and the energies include that."]}}, {"equation": "[C₂H₅O]* + HfCp(NMe₂)₃ → NMe₂* + [C₂H₅O]Hf(C₅H₅)(NMe₂)₂, where the inhibitor's group is in square brackets", "doubts": ["Some of these results are doubtful; see the notes after them."], "r²SCAN+rVV10": {"reaction_energy_with_the_by_product_in_the_gas_eV": -0.14}, "notes_on_the_results": {"doubts": ["Its saddle wasn't followed down to the reactants and the products.", "The surface without what leaves was built afresh from the undisturbed layer, which gave a lower form than the search's own. No path to that form was searched."]}}]}, "HfO₂": {"note": "These take the layer as given, though r²SCAN+rVV10 doesn't show it to stay at 150 or 250 or 350 °C.", "cell": "1.19 nm², with 147 atoms in the slab and its layer, 1×1 k-points and a cutoff of 540 eV", "not_searched": ["The clean face's reaction O–H* + HfCp(NMe₂)₃ → O–Hf(NMe₂)₃* + CpH wasn't searched here.", "The clean face's reaction HfCp(NMe₂)₃ → Hf(C₅H₅)(NMe₂)₂* + NMe₂* wasn't searched here."], "whole_molecule": {"held_by": "no bond or hydrogen bond, going by distances", "shortest_distances_Å": {"its H to an inhibitor's H": 2.26}, "height_of_its_Hf_above_the_undisturbed_layer's_highest_heavy_atom_Å": 1.6, "bader_charge_of_the_bound_molecule_e": 0.02, "binding_energy_eV": {"r²SCAN+rVV10": -0.78, "rev-vdW-DF2": -0.7, "optB88-vdW": -1.06, "HSE06-D3(BJ)": -0.85, "ωB97M-V": -0.9, "spread": "0.36 eV (46%)"}, "vibrations": "estimated", "desorption": {"log10_prefactor_per_second_at_250_C": 19.1, "log10_rate_constant_per_second": {"r²SCAN+rVV10": [11.2, 12.7, "at once"], "rev-vdW-DF2": [12.1, "at once", "at once"], "optB88-vdW": [7.8, 10.0, 11.4], "HSE06-D3(BJ)": [10.3, 12.0, "at once"], "ωB97M-V": [9.8, 11.6, 12.8], "spread": [4.3, null, null]}}}, "fastest_reaction_by_r²SCAN+rVV10_at_250_C": {"doubts": ["Some of these results are doubtful; see the notes after them."], "sort": "exchange of its NMe₂ with the face's O–H", "lengths_at_its_top_Å": {"O–H, parting": 1.42, "H–N, forming": 1.14, "Hf–O, forming": 3.02}, "reaction_energy_with_the_by_product_in_the_gas_eV": {"r²SCAN+rVV10": 0.67, "rev-vdW-DF2": 0.78, "optB88-vdW": 0.47, "HSE06-D3(BJ)": 0.56, "ωB97M-V": 0.51, "spread": "0.31 eV (46%)"}, "desorption_barrier_of_the_by_product_eV": "The products lie under 0.1 eV higher apart than where the path ended, which may be a strained state.", "vibrations": "estimated", "log10_prefactor_per_second_at_250_C": 10.5, "notes_on_the_results": {"doubts": ["Its saddle wasn't followed down to the reactants and the products.", "The search drew one of the face's own O atoms 3.3 Å up, and the energies include that. No barrier to that was calculated.", "The search drew one of the face's own O atoms 3.5 Å up in the products, and the energies include that. No barrier to that was calculated.", "Other bonds changed too, or an inhibitor was pushed up, and the energies include that."]}}}}, "precursor_on_a_layer_with_one_molecule_missing": {"Cu(111)": {"note": "These take the layer as given, though r²SCAN+rVV10 doesn't show it to stay at 150 or 250 or 350 °C.", "cell": "1.48 nm², with 156 atoms in the slab and its layer, 2×2 k-points and a cutoff of 540 eV", "doubts": ["Some of these results are doubtful; see the notes after them."], "not_searched": ["The clean face's reaction HfCp(NMe₂)₃ → Hf(NMe₂)₃* + C₅H₅* wasn't searched here."], "whole_molecule": {"held_by": "no bond or hydrogen bond, going by distances", "shortest_distances_Å": {"its H to the face's Cu": 2.44}, "height_of_its_Hf_above_the_undisturbed_layer's_highest_heavy_atom_Å": 2.8, "bader_charge_of_the_bound_molecule_e": -0.01, "binding_energy_eV": {"r²SCAN+rVV10": -0.88, "rev-vdW-DF2": -0.7, "optB88-vdW": -1.03, "spread": "0.33 eV (38%)"}, "vibrations": "estimated", "desorption": {"log10_prefactor_per_second_at_250_C": 19.1, "log10_rate_constant_per_second": {"r²SCAN+rVV10": [9.9, 11.7, 12.9], "rev-vdW-DF2": [12.1, "at once", "at once"], "optB88-vdW": [8.1, 10.2, 11.7], "spread": [4.0, null, null]}}}, "other_reactions": [{"equation": "HfCp(NMe₂)₃ → C₁₁H₂₂HfN₃* + H*, by C–H scission", "doubts": ["Some of these results are doubtful; see the notes after them."], "notes_on_the_results": {"doubts": ["The search moved inhibitors by up to 2.5 Å across the face, and the energies include that. No barrier to those moves was calculated, so the layer may block more than this shows."]}}, {"equation": "HfCp(NMe₂)₃ → Hf(C₅H₅)(NMe₂)₂* + NMe₂*", "doubts": ["Some of these results are doubtful; see the notes after them."], "notes_on_the_results": {"doubts": ["At 250 °C its product mostly falls back.", "Its saddle wasn't followed down to the reactants and the products.", "Its product is a neutral HfC₁₁H₂₂N₂O with no bond to the face or the layer, which could desorb. That wasn't calculated, so its rate isn't that of anything's staying, and leaves out any escape before that product falls back.", "The search moved inhibitors by up to 2.0 Å across the face, and the energies include that. No barrier to those moves was calculated, so the layer may block more than this shows.", "Other bonds changed too, or an inhibitor was pushed up, and the energies include that."]}}], "notes_on_the_results": {"doubts": ["The search moved inhibitors by up to 1.5 Å across the face, and the energies include that. No barrier to those moves was calculated, so the layer may block more than this shows."]}}, "HfO₂": {"note": "These take the layer as given, though r²SCAN+rVV10 doesn't show it to stay at 150 or 250 or 350 °C.", "cell": "1.19 nm², with 141 atoms in the slab and its layer, 1×1 k-points and a cutoff of 540 eV", "not_searched": ["The clean face's reaction O–H* + HfCp(NMe₂)₃ → O–Hf(NMe₂)₃* + CpH wasn't searched here.", "The clean face's reaction HfCp(NMe₂)₃ → Hf(C₅H₅)(NMe₂)₂* + NMe₂* wasn't searched here."], "whole_molecule": {"held_by": "no bond or hydrogen bond, going by distances", "shortest_distances_Å": {"its H to an inhibitor's H": 2.16}, "height_of_its_Hf_above_the_undisturbed_layer's_highest_heavy_atom_Å": 0.7, "bader_charge_of_the_bound_molecule_e": 0.01, "binding_energy_eV": {"r²SCAN+rVV10": -0.93, "rev-vdW-DF2": -0.79, "optB88-vdW": -1.2, "HSE06-D3(BJ)": -1.01, "ωB97M-V": -1.08, "spread": "0.41 eV (44%)"}, "vibrations": "estimated", "desorption": {"log10_prefactor_per_second_at_250_C": 19.1, "log10_rate_constant_per_second": {"r²SCAN+rVV10": [9.4, 11.3, 12.5], "rev-vdW-DF2": [11.1, 12.6, "at once"], "optB88-vdW": [6.1, 8.6, 10.3], "HSE06-D3(BJ)": [8.4, 10.4, 11.8], "ωB97M-V": [7.6, 9.8, 11.3], "spread": [5.0, 4.0, null]}}}, "fastest_reaction_by_r²SCAN+rVV10_at_250_C": {"equation": "O–H* + HfCp(NMe₂)₃ → O–Hf(C₅H₅)(NMe₂)₂* + HNMe₂", "doubts": ["Some of these results are doubtful; see the notes after them."], "sort": "exchange of its NMe₂ with the face's O–H", "lengths_at_its_top_Å": {"O–H, parting": 1.63, "H–N, forming": 1.06, "Hf–O, forming": 2.7}, "desorption_barrier_of_the_by_product_eV": "The products lie under 0.1 eV higher apart than where the path ended, which may be a strained state.", "vibrations": "estimated", "log10_prefactor_per_second_at_250_C": 8.5, "notes_on_the_results": {"doubts": ["Other bonds changed too, or an inhibitor was pushed up, and the energies include that."]}}, "other_reactions": [{"doubts": ["Its way in between the inhibitors wasn't followed all the way from the gas, and may have a higher point.", "Some of these results are doubtful; see the notes after them."], "notes_on_the_results": {"doubts": ["Its top is a constrained structure, and no saddle.", "Its top is a structure with its bonds held at the far end of the learned potential's path, which was still rising there.", "A bond is held shorter in its top than in its product, which may raise that top.", "Other bonds changed too, or an inhibitor was pushed up, and the energies include that."]}}]}}, "comparison": {"about": "These are calculated steps on ideal slabs, and no forecast of whether or where a film grows, even where the methods agree. A rule that we built on such steps called 22 of 50 published cases of selective deposition rightly (44%), where always saying “no selectivity” gets 25. What follows comes from the same states as the rates above. The precursor's uptake is how often an empty site gains it for at least a second. Where the bound molecule stays that long, every collision is assumed to count, less any that a calculated saddle before that state turns back. Otherwise it's the collisions times the chance of its likeliest reaction that leaves its central atom there. It has a range where a product can fall back or carry that atom off, or where the whole molecule, if it ignored its neighbours, would fill most sites but leaves within a second, as the further step that uses that state up takes a second or no time. Where r²SCAN+rVV10 has a by-product leave within that second, its calculated exit is the further step, and gives no range. By our own criterion the inhibitor stays where a lone molecule takes the layer's form within 100 s at 100 Pa, and then can't return to the gas within a second. A form that loses an H to a metal, or an acidic one to a bare metallic nitride's N or a metal's adsorbed O (whose hop to the metal is assumed), stays instead unless it's over 0.2 eV uphill in free energy, with that H adsorbed or gone as H₂ at 0.1 Pa, and always where we lack the H's energy. The layer is then taken to be complete, unless heat removes one of its molecules, or takes one over the top of a scission on a metal (other than a β hydrogen's), within a second, which may only thin it, and the precursor then has no rate. Nor has it where a form that wouldn't last crosses such a top, or loses one of two fragments other than H, sooner than it returns to the gas. Otherwise, where no form stays the surface is taken to be clean, though a few molecules may still break there, and where only another form does, whose layer wasn't calculated, the precursor has no rate. A layer is full by our own cut-off on what a further molecule gains, and a missing molecule's site is as it was before the inhibitor came. Further bonds, cross-links and reactions of a molecule's leftover ligands are left out, and only a few sorts of loss were searched. A form that has given off a by-product is assumed not to return, though on a hydroxylated oxide it might, by taking a neighbouring OH's proton.", "the_inhibitor's_fate": {"Cu(111)": {"r²SCAN+rVV10": ["reacts too slowly to stay", "thins or decomposes", "thins or decomposes"], "rev-vdW-DF2": ["reacts too slowly to stay", "doesn't stay", "doesn't stay"], "optB88-vdW": ["reacts too slowly to stay", "reacts too slowly to stay", "doesn't stay"]}, "HfO₂": {"r²SCAN+rVV10": ["is thinned by heat", "is thinned by heat", "is thinned by heat"], "rev-vdW-DF2": ["is thinned by heat", "is thinned by heat", "is thinned by heat"], "optB88-vdW": ["is thinned by heat", "is thinned by heat", "is thinned by heat"], "HSE06-D3(BJ)": ["is thinned by heat", "is thinned by heat", "is thinned by heat"], "ωB97M-V": ["is thinned by heat", "is thinned by heat", "is thinned by heat"]}}, "log10_of_the_precursor's_uptake_on_Cu(111)_over_that_on_HfO₂": {"without the inhibitor": {"r²SCAN+rVV10": [0.0, -0.1, -0.8], "rev-vdW-DF2": [-1.6, -2.5, -2.8], "optB88-vdW": [-0.1, -0.8, -1.6], "spread": [1.6, 2.4, 2.0]}}, "at_250_C": {"the inhibitor": "By r²SCAN+rVV10, on Cu(111) the inhibitor thins or decomposes, and on HfO₂ it is thinned by heat. On Cu(111) the layer's form lasts only if the H that it loses is carried off. On Cu(111) heat removes a better-held molecule of the layer in about 10^-5 s (C₂H₅O* → C₂H₄O + H*, +1.2 eV). What that leaves can differ from the calculated gap. On Cu(111) H₂O removes a better-held molecule of the layer in about 10^-2 s (C₂H₅O* + H₂O → EtOH + OH*, +0.5 eV). What that leaves can differ from the calculated gap. On HfO₂ heat removes a better-held molecule of the layer in about 10^-8 s (C₂H₅O* + H* → EtOH, +1.1 eV), but that uses up the acidic H, and so only thins it. What that leaves can differ from the calculated gap. On HfO₂ H₂O removes a better-held molecule of the layer in about 10^-5 s (C₂H₅O* + H₂O → EtOH + OH*, +0.2 eV). What that leaves can differ from the calculated gap. By rev-vdW-DF2, on Cu(111) it doesn't stay. By optB88-vdW, on Cu(111) it reacts too slowly to stay.", "without the inhibitor": "By r²SCAN+rVV10, on Cu(111) the precursor is taken up by reacting (HfCp(NMe₂)₃ → C₁₁H₂₂HfN₃* + H*, by C–H scission), at about 10^4 s⁻¹. On Cu(111) that holds only if the H that it loses doesn't return, which is unlikely unless it reacts further, as the step is uphill in free energy even with that H gone as H₂. On HfO₂ the precursor is taken up by reacting (O–H* + HfCp(NMe₂)₃ → O–Hf(C₅H₅)(NMe₂)₂* + HNMe₂), at about 10^4 s⁻¹. Its calculated uptake is within tenfold on the two by r²SCAN+rVV10 and optB88-vdW, but at least tenfold faster on HfO₂ by rev-vdW-DF2. It's over 1 s⁻¹ on both by all 3 methods."}}, "run_times": {"about": "Measured hours of all the calculations that this pair draws on, most of which other records share. A card is a GPU.", "programs": ["dft", "dft", "PET-MAD-S 1.6.0", "dft-python", "simple-dftd3 1.7"], "r²SCAN+rVV10": {"core_hours": 2224.61, "card_hours": 0.13}, "rev-vdW-DF2": {"core_hours": 315.54}, "optB88-vdW": {"core_hours": 332.56}, "HSE06-D3(BJ)": {"core_hours": 15.79, "card_hours": 0.36}, "ωB97M-V": {"core_hours": 61.35, "card_hours": 0.74}, "searches, and other runs": {"core_hours": 1322.64, "card_hours": 0.43}}}